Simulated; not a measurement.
{"formula": "La2CuGa4Al3", "space_group": "P-4m2", "property": "relaxed structure and formation energy", "method": {"name": "r²SCAN", "program": "dft", "known_error": "On alloys and other crystals with few anions or none in our tests, it missed measured formation enthalpies by 0.05 eV per atom and volumes by 1.5% on average. Its competing phases and elements may have used any of our builds. Put on one zero, their energies agreed within 0.13 meV per atom in nine of ten, but about one magnetic run in fifty ended in another state."}, "notes": ["A learned potential took the relaxation's first steps, and DFT finished it. No distortion of lower symmetry was looked for, except any that an order of spins or orbitals brings, so the crystal may be unstable against one.", "The hull is built from a list of measured and predicted phases of these elements, in the same method. Most of those were relaxed by a learned potential and then loosely by DFT, which in a few left the potential's cell as it was.", "In our tests the cohesive energies of 22 transition metals missed by 0.4 eV per atom on average, and a compound carries its elements' errors in proportion.", "The states at the Fermi level are averaged over about 0.1 eV.", "A label such as Ga1 counts that element's sites, in the structure's order.", "The formation energy is relative to double hcp La, fcc Cu, α-Ga and fcc Al.", "Our list of phases has no other structure of this formula, so none was compared."], "structure": {"cell": {"a": 4.338, "c": 10.575}, "sites": [["La", "2g", 0, 0.5, 0.2473], ["Cu", "1a", 0, 0, 0], ["Ga", "1c", 0.5, 0.5, 0.5], ["Ga", "1d", 0, 0, 0.5], ["Ga", "2g", 0, 0.5, 0.8715], ["Al", "1b", 0.5, 0.5, 0], ["Al", "2g", 0, 0.5, 0.6345]], "relaxed_in": "r²SCAN", "before_relaxation": {"source": "a calculated one from the Alexandria database", "space_group": "P-4m2", "cell": {"a": 4.359, "c": 10.637}, "sites": [["La", "2g", 0, 0.5, 0.2479], ["Cu", "1a", 0, 0, 0], ["Ga", "1c", 0.5, 0.5, 0.5], ["Ga", "1d", 0, 0, 0.5], ["Ga", "2g", 0, 0.5, 0.8712], ["Al", "1b", 0.5, 0.5, 0], ["Al", "2g", 0, 0.5, 0.6351]]}}, "values": {"formation_energy_eV_per_atom": -0.53, "energy_above_hull_meV_per_atom": 57, "cohesive_energy_eV_per_atom": 3.92, "band_gap_eV": 0.0, "states_at_fermi_level_per_eV_per_atom": 0.23, "unenhanced_sommerfeld_coefficient_mJ_per_K2_per_mol_of_atoms": 0.53, "density_g_per_cm3": 5.85, "volume_Å3_per_atom": 19.9, "magnetic_order": "none", "dimensions_of_bonding": 3, "is_polar": false, "nearest_neighbours_Å": {"Ga–Al": 2.51, "Cu–Ga": 2.56, "La–Al": 3.31}, "neighbours": {"La": "6 Al (4 at 3.31 and 2 at 3.40 Å), 8 Ga (4 at 3.31 and 4 at 3.44 Å) and 2 Cu at 3.40 Å", "Cu": "4 Ga at 2.56 Å, 4 Al at 3.07 Å and 4 La at 3.40 Å [distorted cuboctahedron]", "Ga1 and Ga2": "4 Al at 2.59 Å, 4 Ga at 3.07 Å and 4 La at 3.44 Å [distorted cuboctahedron]", "Ga3": "3 Al (1 at 2.51 and 2 at 2.56 Å), 2 Cu at 2.56 Å and 4 La at 3.31 Å", "Al1": "4 Ga at 2.56 Å, 4 Cu at 3.07 Å and 4 La at 3.40 Å [distorted cuboctahedron]", "Al2": "5 Ga (1 at 2.51 and 4 at 2.59 Å) and 4 La at 3.31 Å"}, "lowest_mixture_of_other_formulas": [{"formula": "LaGa2Al", "space_group": "C2/m", "share_of_atoms": 0.494, "formation_energy_eV_per_atom": -0.667, "structure_is_by_analogy": true}, {"formula": "LaCuGa2Al4", "space_group": "P4/mmm", "share_of_atoms": 0.235, "formation_energy_eV_per_atom": -0.448, "structure_is_by_analogy": true}, {"formula": "LaCu6Al5", "space_group": "Fddd", "share_of_atoms": 0.141, "formation_energy_eV_per_atom": -0.406, "structure_is_by_analogy": true}, {"formula": "La3Ga8", "space_group": "Immm", "share_of_atoms": 0.129, "formation_energy_eV_per_atom": -0.727, "structure_is_from": "Alexandria"}], "energy_above_that_mixture_meV_per_atom": 57}, "notes_on_the_results": {"notes": ["No lower state came from starting with parallel spins.", "Its electrons could fill whole bands, but these overlap the next by at least 0.80 eV."]}, "run_times": {"relaxation_and_ground_state": ["The learned potential PET-MAD, first guess at the structure, which DFT may not use (10 atoms): 11 s on 4 vCPUs (Intel Xeon).", "r²SCAN single point, 5 runs (10 atoms): from 13 s (192 k-points, light settings) to 32 s (432 k-points) on 4 vCPUs, summing to 2.0 min.", "r²SCAN relaxation (10 atoms, 196 k-points, 5 steps): 26 s on 4 vCPUs (AMD EPYC).", "r²SCAN single point with band energies, 2 runs (10 atoms, 256 k-points): 15 s (bands at 115 k-points) and 21 s (bands at 357 k-points) on 16 vCPUs (AMD EPYC).", "r²SCAN single point with band energies, 2 runs (10 atoms, 256 k-points): 17 s (bands at 33 k-points) and 22 s (bands at 20 k-points) on 4 vCPUs (AMD EPYC).", "Together these used 23 vCPU-minutes."]}}